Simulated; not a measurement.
{"formula": "Yb2ZnOsO6", "space_group": "C2/m", "property": "plasma frequency and Fermi velocity", "method": {"name": "r²SCAN", "program": "The DFT code and BoltzTraP2 26.3.1", "known_error": "In our tests on 28 metals, its plasma frequencies missed the measured ones by 13% in the median and were mostly too high, most of all in the magnets Fe and FeSn, at 1.7 and 2.6 times the measured."}, "notes": ["BoltzTraP2 interpolated the bands from 1298 irreducible k-points. The sums over the Fermi surface are at 300 K, without spin–orbit coupling, averaged over magnetic domains. The plasma frequency is Drude's, unscreened. All electrons are taken to have one mean free path λ, which isn't calculated. Correlations that make electrons heavier are left out.", "These are the figures of the magnetic order that is given, and can change much with that order.", "The remaining notes are on the crystal's structure and ground state.", "r²SCAN binds trivalent Yb too weakly, by about 0.6 eV for each Yb atom beyond its usual error, and divalent YbCl₂ by 0.4, in our tests against measurement. It also puts Yb's filled 4f levels too high, which narrows the gap of a compound of divalent Yb or closes it.", "The magnetic orders were compared without spin–orbit coupling, which is strong on Os, and can change which is lowest.", "r²SCAN can give a metal moments that are too large, or that the real one lacks, and can choose the wrong order."], "caution": "Some of these results are doubtful; see the notes after them.", "structure": {"cell": {"a": 9.558, "b": 5.425, "c": 5.461, "beta": 124.24}, "sites": [["Yb", "4i", 0.249, 0, 0.7216], ["Zn", "2a", 0, 0, 0], ["Os", "2d", 0, 0.5, 0.5], ["O", "4i", 0.2646, 0, 0.1465], ["O", "8j", 0.0687, 0.2521, 0.3244]], "relaxed_in": "r²SCAN", "starting_structure": "a calculated one from the Alexandria database"}, "values": {"plasma_frequency_eV": 0.37, "rms_fermi_velocity_1e5_m_per_s": 0.22, "resistivity_times_mean_free_path_1e-16_ohm_m2": 90.3, "lowest_plasma_frequency_eV": 0.16, "highest_plasma_frequency_eV": 0.51, "resistivity_times_mean_free_path_along_best_axis_1e-16_ohm_m2": 52.4, "resistivity_times_mean_free_path_along_worst_axis_1e-16_ohm_m2": 397}, "ground_state": {"method": "r²SCAN", "program": "dft", "energy_above_hull_meV_per_atom": 81, "magnetic_order": "antiferromagnetic"}, "notes_on_the_results": {"notes": ["The plasma frequency is 0.51 eV along a, 0.36 along b and 0.16 normal to the ab plane, with a root mean square of 0.37. On their own k-mesh, these sums have 1.30 states per eV and atom at the Fermi level.", "The resistivity times λ is 52.4 × 10⁻¹⁶ Ω m² along a, 86.0 along b and 397 normal to the ab plane, with a harmonic mean of 90.3.", "A plasma frequency under 0.2 eV may be mostly the k-mesh's noise.", "The remaining notes are on the crystal's structure and ground state.", "In its magnetic order, a distortion strains the crystal by up to 0.3% and shifts atoms by up to 0.01 Å, which is averaged out in the structure that is given.", "With an open 4f shell on Yb, the crystal may really have a gap: in our tests r²SCAN left none in NaYbS₂, to which HSE06 gave 2.2 eV."]}, "run_times": {"this_property": ["r²SCAN single point with band energies, 7 runs (20 atoms, 432 k-points, spin-polarised): from 71 s (bands at 320 k-points) to 3.7 min (bands at 433 k-points) on 16 vCPUs, summing to 16 min.", "BoltzTraP2, band interpolation and Boltzmann transport, 3 runs (20 atoms, 8 bands): from 4 s (181 irreducible k-points) to 6 s (1,298 irreducible k-points) on 4 vCPUs (AMD EPYC), summing to 15 s.", "Together these used 4.4 vCPU-hours."]}}